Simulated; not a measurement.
{"layers_of": "NO", "formula": "NO", "series": "Only the coverage changes.", "face": "CoSi(100)", "about": "Part of a network of reactions for the thermal atomic layer deposition of CoSi on itself. The slab was cut from the crystal at rev-vdW-DF2's lattice (a = 4.419 Å), and is 7.5 Å thick, with its lowest 50% of atoms held and Co and Si outermost. In rev-vdW-DF2 it had the lowest surface energy, by only 1 to 3%, of 29 endings of 6 low-index faces that aren't polar, each in its smallest cell, at chemical potentials midway between those of the film's equilibria with its two neighbouring solids. In rev-vdW-DF2's tests of this slab with Cl, CO and an adatom, a finer k-mesh than the energies' moved an energy of adsorption by up to 0.008 eV (0.5%), a wider cell (where the site was the same) by 0.005 eV (0.3%), and more held layers by 0.01 eV (0.7%), where the percentages are of those energies' mean size. The clean slab has no moment in rev-vdW-DF2, but r²SCAN+rVV10 has a magnetic state that is 20 meV an atom lower, which isn't used.", "method": "Plane-wave PAW DFT in our DFT code. rev-vdW-DF2 made the structures and vibrations, from starts that learned potentials proposed, and r²SCAN+rVV10, optB88-vdW and RPBE are single points on those structures. optB88-vdW is close kin to rev-vdW-DF2, so their agreement shows little. RPBE has no dispersion, so it binds large fragments too weakly, to the slab and to each other. A star marks what is adsorbed. Energies are electronic, with no zero-point energy unless they say so. PET-MAD ran with D3 dispersion. The slab is Co48Si48, with its lowest 48 atoms held, in a cell of 1.17 nm² by 25 Å, with a dipole correction. Its k-mesh is 2×2 shifted for structures and 3×3 for energies, which are extrapolated from a Gaussian smearing of 0.2 eV. Each energy had a search for lower electronic states. rev-vdW-DF2's also tested for a magnet, and the other methods have spin only where it found one. Each layer is the lowest that was found with every copy whole and touching the slab, and with no atom of the slab over about 1.8 Å from its site. It has to repeat with the cell, so an order that doesn't fit is missed. Copies may not come within bonding distance, of about 1.25 single bonds, except by metal, Si or B atoms, or as bare P. Nothing here tests a layer against breaking up, or against a compound of the film.", "known_errors": ["Against 9 binding energies of H, O and small molecules on Ru, Rh and Ir, derived from measurements, the mean absolute error was 0.33 eV (29% of the mean size) in rev-vdW-DF2, 0.49 (43%) in r²SCAN+rVV10, 0.33 (29%) in optB88-vdW and 0.29 (25%) in RPBE. In rev-vdW-DF2, all of them were too strong. RPBE's error is mostly that of NH₃ and two alkanes, which it binds too weakly or not at all. In rev-vdW-DF2, 7 differences between them of over 0.2 eV (0.61 on average) were 25% off, and 100% had the right sign. So rev-vdW-DF2 missed our pass mark (0.2 eV and 25%, with differences under 50% off and 85% right in sign). Trends between faces are barely tested. No measured case had a halogen, a precursor or a large ligand, or was on Mo or a compound.", "Against the 7 densest layers seen in vacuum on Ru and Rh, the mean absolute error was 0.10 of a layer (17% of the mean size) in rev-vdW-DF2, 0.14 (23%) in r²SCAN+rVV10, 0.10 (17%) in optB88-vdW and 0.08 (14%) in RPBE. Ours end where one more molecule binds by under 30 kT, partly at assumed temperatures, and Cl's and Br's were 56% and 31% too dense in rev-vdW-DF2, though slow sticking may limit the measured ones. Against 2 measured falls of binding with coverage on Ru, the mean absolute error was 0.18 eV (41% of the mean size) in rev-vdW-DF2, 0.15 (34%) in r²SCAN+rVV10, 0.18 (40%) in optB88-vdW and 0.07 (16%) in RPBE. So rev-vdW-DF2 met our pass mark (20% in the layers, and 0.2 eV and 50% in the falls). No measured case was of a large ligand, or on Mo or a compound.", "For 42 random fragments and faces, a search twice as long from another seed differed by 0.010 eV a copy on average over 216 counts (4% of their mean change with coverage), and 0.24 at worst, where no atom of the slab had moved by over 0.8 Å. Where one had, it was 0.037 eV a copy on average over 69 counts (11% of their mean change with coverage), and 0.23 at worst.", "In 54 random cases with no spin in the narrower cells, VASP's r²SCAN+rVV10 gave the changes in a copy's mean energy with coverage within 0.011 eV of this program's on average (2.4% of their mean size), and 0.05 eV at worst."], "search": "At each count the learned potential PET-MAD began 64 to 112 relaxations, of ordered and random arrangements and of changes to the lowest. Another learned potential also ranked the lowest, with short anneals. DFT relaxed up to 4 of each count, and a lower one may exist.", "reaction": "NO(g) → NO*", "how_to_read": "A further copy's energy is the mean for those added since the row before. Structures have z from the clean slab's highest atom. Only the last listed copy vibrates, with everything else still, and it needn't be a typical one.", "clean_face_in_rev-vdW-DF2": {"sides_Å": [[12.5, 0.0], [-3.12, 9.37]], "repeats_of_its_smallest_cell": 6, "work_function_eV": 4.79, "highest_atoms_Å": "Si 7.82 3.70 -2.17; Si 10.94 0.57 -2.17; Si 1.57 3.70 -2.17; Si 4.69 0.57 -2.17; Si 4.69 6.82 -2.17; Si -1.56 6.82 -2.17; Co 5.61 4.66 -2.16; Co 8.74 1.54 -2.16; Co -0.64 4.66 -2.16; Co 2.48 1.54 -2.16; Co 2.48 7.79 -2.16; Co 8.73 7.79 -2.16; Co 4.73 2.49 -0.87; Co 4.74 8.74 -0.87; Co 10.98 2.49 -0.86; Co -1.52 8.74 -0.87; Co 1.61 5.62 -0.87; Co 7.86 5.61 -0.87; Si 6.86 1.55 -0.64; Si 6.86 7.79 -0.64; Si 0.61 1.55 -0.64; Si 0.61 7.80 -0.64; Si 3.73 4.67 -0.64; Si 9.98 4.67 -0.64; Si 6.35 4.07 0.00; Si 9.47 0.95 0.00; Si 0.10 4.08 0.00; Si 3.22 0.95 0.00; Si 3.22 7.20 0.00; Si 9.47 7.20 0.00; Co 8.46 3.07 -0.07; Co 8.46 9.32 -0.07; Co 2.21 3.08 -0.07; Co 2.21 9.33 -0.07; Co 5.34 6.20 -0.07; Co -0.91 6.20 -0.07"}, "layers": [{"copies": 1, "per_nm²": 0.9, "each_further_copy_eV": {"rev-vdW-DF2": -2.54, "r²SCAN+rVV10": -2.53, "optB88-vdW": -2.47, "RPBE": -2.09, "range": "0.45 eV, 19% of their mean size (0.07 eV without RPBE)", "signs": "agree"}, "in_rev-vdW-DF2": {"copies_by_their_bonds": {"N to 1 Co": 1}, "bonds_to_the_slab_Å": {"N–Co": "1.65"}, "mean_bader_charge_e": -0.29, "work_function_eV": 4.81, "largest_move_of_a_slab_atom_Å": 0.24, "the_last_copy's_wavenumbers_cm-1": "45 55 384 414 499 1806", "structure_Å": "N 2.28 9.34 1.81; O 2.27 9.41 2.97"}}, {"copies": 4, "per_nm²": 3.4, "each_further_copy_eV": {"rev-vdW-DF2": -2.5, "r²SCAN+rVV10": -2.49, "optB88-vdW": -2.44, "RPBE": -2.05, "range": "0.45 eV, 19% of their mean size (0.06 eV without RPBE)", "signs": "agree"}, "mean_of_all_copies_eV": {"rev-vdW-DF2": -2.51, "r²SCAN+rVV10": -2.5, "optB88-vdW": -2.45, "RPBE": -2.06}, "in_rev-vdW-DF2": {"copies_by_their_bonds": {"N to 1 Co": 4}, "bonds_to_the_slab_Å": {"N–Co": "1.65"}, "to_the_nearest_other_copy_Å": "4.44", "mean_bader_charge_e": -0.29, "work_function_eV": 4.81, "largest_move_of_a_slab_atom_Å": 0.26, "the_last_copy's_wavenumbers_cm-1": "42 51 382 406 498 1802", "structure_Å": "N 2.30 3.08 1.83; O 2.30 3.14 2.99; N 5.40 6.25 1.82; O 5.41 6.35 2.98; N 8.55 3.07 1.83; O 8.55 3.13 2.99; N -0.85 6.25 1.82; O -0.84 6.35 2.98"}}, {"copies": 6, "per_nm²": 5.1, "each_further_copy_eV": {"rev-vdW-DF2": -2.29, "r²SCAN+rVV10": -2.24, "optB88-vdW": -2.25, "RPBE": -1.86, "range": "0.43 eV, 20% of their mean size (0.05 eV without RPBE)", "signs": "agree"}, "mean_of_all_copies_eV": {"rev-vdW-DF2": -2.44, "r²SCAN+rVV10": -2.41, "optB88-vdW": -2.38, "RPBE": -2.0}, "in_rev-vdW-DF2": {"copies_by_their_bonds": {"N to 1 Co": 6}, "bonds_to_the_slab_Å": {"N–Co": "1.65"}, "to_the_nearest_other_copy_Å": "4.41 to 4.42", "mean_bader_charge_e": -0.29, "work_function_eV": 4.72, "largest_move_of_a_slab_atom_Å": 0.28, "the_last_copy's_wavenumbers_cm-1": "37 47 370 392 493 1792", "structure_Å": "N 2.26 9.34 1.85; O 2.24 9.43 3.02; N 11.64 -0.03 1.85; O 11.61 0.06 3.02; N 2.26 3.09 1.85; O 2.23 3.17 3.02; N 8.51 3.09 1.85; O 8.48 3.18 3.02; N 5.39 6.22 1.85; O 5.37 6.31 3.02; N -0.86 6.22 1.85; O -0.89 6.31 3.02"}}, {"copies": 8, "per_nm²": 6.8, "each_further_copy_eV": {"rev-vdW-DF2": -1.38, "r²SCAN+rVV10": -1.41, "optB88-vdW": -1.41, "RPBE": -0.48, "range": "0.93 eV, 79% of their mean size (0.03 eV without RPBE)", "signs": "agree"}, "mean_of_all_copies_eV": {"rev-vdW-DF2": -2.17, "r²SCAN+rVV10": -2.16, "optB88-vdW": -2.14, "RPBE": -1.62}, "in_rev-vdW-DF2": {"copies_by_their_bonds": {"N to 1 Co": 5, "N to 1 Co and 1 Si": 2, "N to 2 Co and 1 Si; O to 1 Si": 1}, "bonds_to_the_slab_Å": {"N–Co": "1.65 to 1.98", "N–Si": "1.78 to 1.86", "O–Si": "1.76"}, "to_the_nearest_other_copy_Å": "2.71 to 3.43", "mean_bader_charge_e": -0.6, "work_function_eV": 5.14, "largest_move_of_a_slab_atom_Å": 0.69, "the_last_copy_is_bonded": "N to 1 Co and 1 Si", "the_last_copy's_wavenumbers_cm-1": "73 198 360 388 581 1483", "structure_Å": "N -0.88 6.21 1.86; O -0.96 6.20 3.02; N 8.50 9.38 1.89; O 8.41 9.47 3.05; N 2.48 7.65 1.47; O 2.16 7.18 2.54; N 5.50 6.41 1.84; O 5.50 6.65 2.97; N 8.70 3.41 1.76; O 8.88 3.74 2.86; N 7.10 0.36 0.46; O 8.27 0.52 1.37; N 2.28 3.23 1.85; O 2.31 3.39 3.00; N 3.85 0.33 1.63; O 3.50 0.04 2.75"}}, {"copies": 10, "per_nm²": 8.5, "each_further_copy_eV": {"rev-vdW-DF2": -1.06, "r²SCAN+rVV10": -0.99, "optB88-vdW": -1.04, "RPBE": -0.16, "range": "0.90 eV, 111% of their mean size (0.07 eV without RPBE)", "signs": "agree"}, "mean_of_all_copies_eV": {"rev-vdW-DF2": -1.95, "r²SCAN+rVV10": -1.93, "optB88-vdW": -1.92, "RPBE": -1.33}, "in_rev-vdW-DF2": {"copies_by_their_bonds": {"N to 1 Co": 5, "N to 1 Co and 1 Si": 4, "N to 2 Co and 2 Si; O to 1 Si": 1}, "bonds_to_the_slab_Å": {"N–Co": "1.65 to 1.93", "N–Si": "1.79 to 2.32", "O–Si": "1.75"}, "to_the_nearest_other_copy_Å": "2.59 to 3.34", "mean_bader_charge_e": -0.63, "work_function_eV": 5.36, "largest_move_of_a_slab_atom_Å": 0.61, "the_last_copy_is_bonded": "N to 1 Co and 1 Si", "the_last_copy's_wavenumbers_cm-1": "106 172 356 402 536 1515", "structure_Å": "N 11.49 3.12 0.97; O 11.35 2.80 2.14; N -1.12 9.43 0.94; O -1.36 9.07 2.08; N -0.90 6.21 1.84; O -1.00 6.10 2.99; N 8.41 9.22 1.85; O 8.11 9.09 2.96; N 2.44 7.70 1.42; O 2.15 7.30 2.53; N 5.47 6.40 1.84; O 5.43 6.60 2.99; N 8.52 3.42 1.77; O 8.42 3.72 2.89; N 7.12 0.38 0.43; O 8.25 0.54 1.39; N 2.20 3.33 1.86; O 2.03 3.46 3.00; N 4.35 0.76 1.81; O 4.12 0.49 2.96"}}, {"copies": 12, "per_nm²": 10.2, "mean_of_all_copies_eV": {"rev-vdW-DF2": -1.79, "r²SCAN+rVV10": -1.75, "optB88-vdW": -1.77, "RPBE": -1.16}, "in_rev-vdW-DF2": {"copies_by_their_bonds": {"N to 1 Co": 6, "N to 1 Co and 1 Si": 3, "N to 1 Si": 2, "N to 2 Co and 1 Si; O to 1 Si": 1}, "bonds_to_the_slab_Å": {"N–Co": "1.66 to 1.95", "N–Si": "1.80 to 1.96", "O–Si": "1.74"}, "to_the_nearest_other_copy_Å": "2.59 to 2.99", "mean_bader_charge_e": -0.58, "work_function_eV": 5.46, "largest_move_of_a_slab_atom_Å": 1.38, "the_last_copy_is_bonded": "N to 1 Co and 1 Si", "the_last_copy's_wavenumbers_cm-1": "122 216 351 364 536 1427", "structure_Å": "N 8.52 6.67 1.74; O 9.13 6.05 2.57; N 2.19 3.24 1.84; O 1.90 3.33 2.96; N 8.56 3.23 1.75; O 8.53 3.31 2.90; N 4.79 0.98 2.72; O 4.45 1.45 3.72; N 11.53 0.02 1.82; O 11.29 0.08 2.95; N 5.39 6.53 1.78; O 5.37 6.95 2.86; N 5.70 3.35 1.82; O 5.00 3.94 2.59; N 7.03 0.34 0.44; O 8.22 0.50 1.33; N -0.71 6.21 1.80; O -0.49 6.15 2.94; N 2.36 7.90 1.46; O 2.14 7.23 2.46; N -1.00 3.14 0.95; O -1.14 2.85 2.12; N 2.04 0.05 0.99; O 1.80 -0.28 2.15"}}, {"copies": 13, "per_nm²": 11.1, "mean_of_all_copies_eV": {"rev-vdW-DF2": -1.64, "r²SCAN+rVV10": -1.61, "optB88-vdW": -1.62, "RPBE": -0.96}, "in_rev-vdW-DF2": {"copies_by_their_bonds": {"N to 1 Co": 5, "N to 1 Co and 1 Si": 5, "N to 1 Si": 2, "N to 2 Co and 2 Si; O to 1 Si": 1}, "bonds_to_the_slab_Å": {"N–Co": "1.66 to 1.94", "N–Si": "1.78 to 2.28", "O–Si": "1.75"}, "to_the_nearest_other_copy_Å": "2.35 to 2.82", "mean_bader_charge_e": -0.61, "work_function_eV": 5.68, "moment_of_the_cell_μB": 0.43, "largest_move_of_a_slab_atom_Å": 0.55, "the_last_copy_is_bonded": "N to 1 Co and 1 Si", "the_last_copy's_wavenumbers_cm-1": "147 214 338 434 596 1561", "structure_Å": "N 8.47 6.68 1.74; O 9.04 6.02 2.57; N 2.09 3.03 1.79; O 1.82 2.75 2.88; N 8.53 3.26 1.74; O 8.42 3.32 2.89; N 4.35 0.86 1.75; O 4.22 0.71 2.94; N 11.51 0.01 1.82; O 11.27 0.08 2.95; N 5.52 6.46 1.80; O 5.51 6.80 2.91; N 5.62 3.29 1.75; O 4.87 3.82 2.52; N 7.12 0.44 0.32; O 8.21 0.57 1.33; N 11.44 3.12 0.97; O 11.27 2.85 2.15; N -0.76 6.26 1.78; O -0.62 6.30 2.92; N 2.09 6.03 0.94; O 1.99 5.62 2.08; N -1.12 9.40 0.92; O -1.36 9.08 2.08; N 2.88 8.13 1.67; O 2.74 7.92 2.84"}}, {"copies": 14, "per_nm²": 11.9, "each_further_copy_eV": {"rev-vdW-DF2": -0.25, "r²SCAN+rVV10": -0.08, "optB88-vdW": -0.25, "RPBE": 0.65, "range": "0.90 eV, 293% of their mean size (0.17 eV without RPBE)", "signs": "differ, but only by RPBE's"}, "mean_of_all_copies_eV": {"rev-vdW-DF2": -1.54, "r²SCAN+rVV10": -1.5, "optB88-vdW": -1.52, "RPBE": -0.85}, "in_rev-vdW-DF2": {"copies_by_their_bonds": {"N to 1 Co": 6, "N to 1 Si": 3, "N to 1 Co and 2 Si": 2, "N to 1 Co and 1 Si": 2, "N to 2 Co and 1 Si": 1}, "bonds_to_the_slab_Å": {"N–Co": "1.67 to 2.11", "N–Si": "1.81 to 1.99"}, "to_the_nearest_other_copy_Å": "1.84 to 2.69", "mean_bader_charge_e": -0.56, "work_function_eV": 6.0, "largest_move_of_a_slab_atom_Å": 0.63, "the_last_copy_is_bonded": "N to 1 Si", "the_last_copy's_wavenumbers_cm-1": "117 255 295 355 552 1498", "structure_Å": "N 0.60 2.72 0.90; O 0.39 2.35 2.09; N 5.49 4.85 1.37; O 5.44 4.63 2.56; N 5.36 7.36 1.88; O 4.96 7.18 2.97; N 2.22 -2.92 1.92; O 1.91 -2.79 3.03; N 7.04 2.52 0.83; O 6.78 2.20 2.03; N 9.87 2.15 0.99; O 10.38 2.26 2.12; N 8.74 9.33 1.79; O 8.86 9.18 2.93; N 2.35 9.34 1.80; O 2.35 9.25 2.95; N 8.71 4.45 1.74; O 8.51 4.19 2.87; N 8.58 6.27 1.57; O 7.95 6.70 2.51; N 8.89 -0.16 1.81; O 8.59 0.31 2.85; N 2.52 4.39 1.86; O 2.31 4.20 2.99; N 3.05 1.82 1.38; O 3.23 1.68 2.57; N 2.37 6.28 1.62; O 1.70 6.67 2.53"}}, {"copies": 16, "per_nm²": 13.7, "each_further_copy_eV": {"rev-vdW-DF2": -0.65, "r²SCAN+rVV10": -0.62, "optB88-vdW": -0.65, "RPBE": 0.37, "range": "1.02 eV, 178% of their mean size (0.03 eV without RPBE)", "signs": "differ, but only by RPBE's"}, "mean_of_all_copies_eV": {"rev-vdW-DF2": -1.43, "r²SCAN+rVV10": -1.39, "optB88-vdW": -1.41, "RPBE": -0.69}, "in_rev-vdW-DF2": {"copies_by_their_bonds": {"N to 1 Co": 6, "N to 1 Si": 4, "N to 1 Co and 2 Si": 2, "N to 1 Co and 1 Si": 2, "N to 2 Co and 1 Si": 2}, "bonds_to_the_slab_Å": {"N–Co": "1.68 to 2.06", "N–Si": "1.81 to 1.93"}, "to_the_nearest_other_copy_Å": "1.86 to 2.62", "mean_bader_charge_e": -0.57, "work_function_eV": 6.18, "largest_move_of_a_slab_atom_Å": 0.55, "the_last_copy_is_bonded": "N to 1 Si", "the_last_copy's_wavenumbers_cm-1": "122 248 294 353 566 1492", "structure_Å": "N 0.81 2.49 0.81; O 0.58 2.16 2.01; N -0.66 4.91 1.39; O -0.63 4.73 2.58; N 5.59 4.92 1.39; O 5.62 4.73 2.58; N 5.33 7.41 1.88; O 4.95 7.21 2.98; N 2.65 -0.16 1.83; O 2.42 0.32 2.89; N -0.92 7.41 1.88; O -1.30 7.21 2.97; N 7.06 2.49 0.81; O 6.84 2.16 2.01; N 9.91 2.15 0.95; O 10.46 2.24 2.06; N 8.70 9.34 1.79; O 8.76 9.16 2.92; N 2.45 9.34 1.79; O 2.51 9.16 2.92; N 8.74 4.42 1.77; O 8.58 4.14 2.90; N 8.57 6.26 1.62; O 7.95 6.67 2.56; N 8.90 -0.16 1.83; O 8.67 0.32 2.89; N 2.49 4.41 1.77; O 2.33 4.14 2.90; N 3.66 2.14 0.95; O 4.22 2.24 2.06; N 2.32 6.26 1.61; O 1.70 6.67 2.55"}}, {"copies": 18, "per_nm²": 15.4, "each_further_copy_eV": {"rev-vdW-DF2": 0.43, "r²SCAN+rVV10": 0.67, "optB88-vdW": 0.42, "RPBE": 1.59, "range": "1.17 eV, 150% of their mean size (0.25 eV without RPBE)", "signs": "agree"}, "mean_of_all_copies_eV": {"rev-vdW-DF2": -1.22, "r²SCAN+rVV10": -1.16, "optB88-vdW": -1.21, "RPBE": -0.44}, "in_rev-vdW-DF2": {"copies_by_their_bonds": {"N to 1 Co and 1 Si": 9, "N to 1 Co": 6, "N to 1 Si": 3}, "bonds_to_the_slab_Å": {"N–Co": "1.81 to 1.86", "N–Si": "1.86 to 2.00"}, "to_the_nearest_other_copy_Å": "1.97 to 2.45", "mean_bader_charge_e": -0.5, "work_function_eV": 6.34, "largest_move_of_a_slab_atom_Å": 0.6, "the_last_copy_is_bonded": "N to 1 Co and 1 Si", "the_last_copy's_wavenumbers_cm-1": "183 294 381 415 636 1488", "structure_Å": "N -0.74 7.68 1.82; O -0.55 7.47 2.95; N 1.00 3.15 1.39; O 0.85 2.98 2.58; N 1.62 5.99 1.08; O 1.58 5.73 2.24; N 8.63 4.56 1.82; O 8.82 4.34 2.95; N 8.61 6.59 1.80; O 8.93 6.88 2.91; N 8.45 2.02 1.50; O 8.38 1.86 2.70; N 2.20 8.27 1.50; O 2.13 8.11 2.70; N 3.52 3.32 1.83; O 3.29 3.42 2.97; N 0.40 0.20 1.83; O 0.17 0.29 2.97; N 4.13 6.28 1.39; O 3.97 6.11 2.58; N 6.65 6.45 1.83; O 6.41 6.54 2.97; N 2.36 0.34 1.80; O 2.68 0.63 2.91; N 10.38 0.03 1.39; O 10.22 -0.14 2.58; N 5.48 3.47 1.80; O 5.80 3.75 2.91; N 5.51 1.43 1.82; O 5.70 1.22 2.95; N 4.74 9.11 1.08; O 4.70 8.86 2.25; N 10.99 2.86 1.08; O 10.95 2.61 2.25; N -0.92 5.14 1.50; O -1.00 4.99 2.70"}}], "denser_layers": "With 19 copies PET-MAD's relaxations left no such layer: two copies came within bonding distance (29 starts); a copy rose out of contact with the slab (2 starts); one of the slab's atoms left its site (1 start). DFT didn't try that count. Beyond 16 in the cell further copies are unbound against NO(g) in every method, so those rows are forced packings. A real layer may saturate well before that, or take up more by rebuilding the face further.", "unevenness": "In rev-vdW-DF2 these counts lie above patches of a thinner and a denser layer: 13 (0.50 eV a cell), 14 (0.60 eV a cell). Either the copies gather into islands, or the denser layer rebuilds the face, or the cell or the search missed a lower arrangement.", "whether_the_methods_agree_on_further_copies": {"margin_eV": 0.05, "on_each_member's_sign": {"agree": 6, "disagree": 2}, "on_each_pair's_order": {"agree": 27, "disagree": 0, "too_close_to_tell": 1}}, "doubts": ["Some of these results are doubtful; see the notes after them."], "notes_on_the_results": {"doubts": ["The layer of 13 has a moment, but r²SCAN+rVV10 would make the whole slab a magnet. So that method ran without spin, and its energy includes rev-vdW-DF2's change with spin, of -0.00 eV.", "With 12 in the cell, atoms of the slab move by up to 1.4 Å, which the listed structures don't show. So those energies include a lifting of atoms or a rebuilding of the face, which wasn't searched for itself. They can lie several eV a cell above the lowest, so no further copy's energy is listed between such a row and the next."]}, "run_times": ["a search for a fragment's layers with the learned potential PET-MAD (144 atoms): 6,926 s on 16 vCPUs (AMD EPYC).", "anneals by molecular dynamics, and relaxations with a learned potential, and not DFT, 10 runs (98 to 132 atoms): 31 to 101 s each on one shared H100.", "relaxations with a learned potential, and not DFT, 10 runs (98 to 132 atoms): 1 to 4 s each on one shared H100.", "rev-vdW-DF2 relaxation of a slab in our DFT code, 40 runs (96 to 132 atoms): 26 to 267 s each on 16 vCPUs (AMD EPYC).", "rev-vdW-DF2 single point on a slab in our DFT code, with a search for lower electronic states, 13 runs (96 to 132 atoms): 18 to 1,229 s each on 16 vCPUs (AMD EPYC).", "r²SCAN+rVV10 single point on a slab in our DFT code, with a search for lower electronic states, 11 runs (96 to 132 atoms): 173 to 321 s each on 16 vCPUs (AMD EPYC).", "optB88-vdW single point on a slab in our DFT code, with a search for lower electronic states, 10 runs (96 to 132 atoms): 42 to 119 s each on 16 vCPUs (AMD EPYC).", "RPBE single point on a slab in our DFT code, with a search for lower electronic states, 10 runs (96 to 132 atoms): 36 to 75 s each on 16 vCPUs (AMD EPYC).", "rev-vdW-DF2 force constants of an adsorbate by finite differences in our DFT code, 10 runs (98 to 132 atoms): 272 to 358 s each on 16 vCPUs (AMD EPYC).", "optB88-vdW single point on a slab in our DFT code, with a search for lower electronic states (122 atoms): 548 s on 32 vCPUs (AMD EPYC).", "RPBE single point on a slab in our DFT code, with a search for lower electronic states (122 atoms): 892 s on 32 vCPUs (AMD EPYC)."]}